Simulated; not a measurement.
{"material": "amorphous Hf₆₄Al₃₆ oxynitride with 48% N", "family": "amorphous high-κ oxides", "design": {"base": "Al", "second": "Hf", "second_percent": 64, "third": null, "third_percent": 0, "fourth": null, "fourth_percent": 0, "nitrogen": 48}, "nominal_atomic_percent": {"Al": 14.59, "Hf": 25.93, "N": 28.55, "O": 30.93}, "method": "One cell of this glass, which learned potentials quenched from the melt and DFT then relaxed. One cell's values scatter about the glass's. Springs kept the hot anions from pairing. So fast a quench leaves more disorder than a real glass has, and the composition may really crystallise or unmix. VASP then calculated the cells in r²SCAN+rVV10 at one k-point, without spin. A cell counts as relaxed if no force is over 0.15 eV/Å. A learned potential proposes how the ions follow a strain or a field, and directions in which it slides are pinned. That can leave one cell's modulus a fifth too high. The moduli are Voigt's averages, an upper bound. Neighbours are counted within 1.32 times the cation's usual distance to its three nearest anions, and their means are over the cations. The mean bond length averages each kind of bond's median. The formation energy is from the elements' crystals and molecules, whose runs had their own cutoff and k-meshes, with no correction. The electrons' responses are plain r²SCAN's. The spectrum is of independent electrons on a finer mesh, with the empty bands raised by HSE06's shift. Tauc's line is fitted where α is 30,000 to 200,000 per cm, and no gap is given where it ends well below the cells' lowest transitions. The index is at 633 nm, from ε∞ in a finite field, with that spectrum's dispersion.", "check_against_measurements": {"summary": "Against measurements on dense films and bulk glasses of oxides and oxynitrides, this method's mean error, and its root-mean-square error in a change, were: density 1% low and 5% (45 cases); Young's modulus 18% low and 21% (29 cases); index 1% high and 3% (34 cases); dielectric constant κ 3% low and 37% (76 cases); Tauc gap 13% low and 23% (31 cases, and 1 with no value). Over amorphous materials of all sorts, they were 1% high and 2% for 50 bond lengths, and 1% high and 13% for 53 coordination numbers. No formation energy or thermal conductivity was compared.", "properties": {"density": {"bar": "met", "least_change_taken_as_resolved": "12%"}, "Young's modulus": {"bar": "missed, with an error in a change of 21% (23% among films), against a bar of 11% and 64% for predicting no change", "least_change_taken_as_resolved": "26%"}, "refractive index": {"bar": "missed, with an error in a change of 4.1% among films, against a bar of 3.5% and 19% for predicting no change", "least_change_taken_as_resolved": "7%"}, "dielectric constant κ": {"bar": "missed, with an error in a change of 37% (45% among films), against a bar of 15% and 90% for predicting no change", "least_change_taken_as_resolved": "57%"}, "Tauc gap": {"bar": "missed, with an error in a change of 23%, against a bar of 9% and 39% for predicting no change", "least_change_taken_as_resolved": "26%"}, "mean bond length": {"bar": "missed, with an error in a change of 2.7% among films, against a bar of 2% and 22% for predicting no change", "least_change_taken_as_resolved": "4%"}, "mean coordination number": {"bar": "missed, with an error in a change of 13% (15% among films), against a bar of 10% and 69% for predicting no change", "least_change_taken_as_resolved": "17%"}}}, "atoms_in_the_cell": {"Al": 15, "Hf": 26, "N": 29, "O": 31}, "density_g_per_cm3": 7.917, "youngs_modulus_gpa": 165.125, "mean_coordination": 5.244, "mean_bond_length_angstrom": 2.047, "formation_energy_ev_per_atom": -2.539, "static_dielectric_constant": 18.267, "refractive_index": 2.271, "tauc_gap_ev": 3.811, "bulk_modulus_gpa": 139.71, "shear_modulus_gpa": 63.363, "electronic_dielectric_constant": 4.905, "hse06_gap_between_levels_at_gamma_ev": 3.951, "failures": [], "structure_from_the_learned_potential": {"cubic_cell_side_angstrom": 10.767, "positions_angstrom": {"Al": [[7.865, 4.615, 7.234], [1.639, 10.36, 2.436], [4.481, 4.138, 3.803], [3.967, 6.394, 8.884], [7.367, 2.724, 4.52], [2.777, 1.977, 2.078], [6.674, 10.292, 5.518], [8.864, 6.769, 8.587], [5.487, 6.183, 6.281], [1.695, 7.752, 1.94], [9.404, 6.951, 2.159], [1.18, 2.904, 4.92], [2.177, 0.124, 5.212], [4.592, 10.521, 3.467], [1.134, 7.727, 8.712]], "Hf": [[4.546, 7.036, 3.057], [9.564, 0.144, 5.521], [3.998, 8.466, 0.159], [0.433, 1.959, 7.544], [6.256, 9.269, 8.608], [4.074, 4.797, 0.893], [8.579, 2.022, 10.068], [0.22, 5.225, 7.454], [7.137, 7.108, 0.109], [9.603, 4.708, 4.559], [7.299, 1.382, 7.49], [2.778, 5.462, 5.881], [8.394, 7.701, 5.521], [7.958, 10.094, 2.469], [5.855, 0.945, 0.443], [7.376, 4.226, 1.543], [0.872, 7.922, 5.038], [6.128, 4.12, 9.253], [1.532, 5.102, 2.86], [3.926, 0.494, 8.394], [4.447, 2.081, 5.861], [2.202, 3.513, 9.402], [10.503, 5.084, 0.025], [9.929, 2.065, 2.322], [9.204, 9.965, 8.693], [1.165, 0.073, 10.454]], "N": [[7.344, 0.361, 9.424], [0.882, 5.616, 4.947], [9.049, 6.595, 3.928], [1.069, 1.163, 1.519], [10.008, 8.934, 5.875], [2.984, 3.451, 5.246], [2.919, 0.556, 3.442], [0.135, 3.628, 8.942], [4.789, 10.25, 10.093], [3.382, 6.634, 1.294], [7.566, 9.935, 7.098], [9.549, 0.942, 7.555], [4.033, 4.624, 9.543], [9.087, 6.021, 6.842], [2.197, 9.329, 0.926], [0.653, 1.159, 5.438], [8.372, 3.354, 3.143], [0.382, 6.429, 1.648], [4.569, 5.757, 4.741], [5.219, 1.979, 7.768], [7.904, 3.119, 8.397], [0.303, 3.484, 3.385], [8.572, 5.802, 0.949], [7.639, 1.161, 5.39], [10.598, 6.445, 9.226], [6.708, 2.842, 0.099], [8.107, 8.26, 9.345], [2.034, 1.395, 9.1], [3.155, 3.776, 2.518]], "O": [[2.193, 4.532, 7.619], [2.994, 0.897, 6.575], [2.441, 7.0, 3.529], [4.495, 8.827, 3.61], [10.733, 3.505, 6.206], [5.715, 7.942, 1.333], [8.527, 8.429, 1.561], [4.079, 1.846, 0.848], [1.3, 7.04, 7.05], [4.726, 9.738, 7.454], [0.471, 9.33, 9.028], [6.08, 4.805, 7.208], [5.939, 0.037, 2.289], [9.503, 0.304, 3.386], [6.58, 7.491, 6.331], [9.542, 3.259, 0.667], [8.016, 3.937, 5.617], [0.796, 8.936, 3.119], [5.143, 0.262, 5.054], [7.468, 9.28, 4.292], [2.739, 7.561, 9.45], [2.192, 9.208, 5.523], [5.331, 7.488, 9.478], [5.583, 4.876, 2.485], [5.613, 2.907, 4.376], [8.179, 0.945, 1.256], [6.021, 5.355, 0.192], [1.687, 4.351, 0.395], [7.62, 5.626, 9.09], [4.011, 6.526, 7.172], [10.0, 0.458, 10.187]]}}, "structure_relaxed_by_dft": {"cubic_cell_side_angstrom": 10.765, "positions_angstrom": {"Al": [[7.859, 4.591, 7.238], [1.736, 10.342, 2.399], [4.488, 4.099, 3.805], [3.859, 6.362, 8.878], [7.359, 2.721, 4.504], [2.816, 2.018, 2.077], [6.757, 10.393, 5.423], [8.852, 6.745, 8.56], [5.498, 6.018, 6.287], [1.657, 7.754, 1.725], [9.358, 6.959, 2.109], [1.174, 2.937, 4.979], [2.234, 0.161, 5.213], [4.626, 10.541, 3.479], [1.076, 7.762, 8.735]], "Hf": [[4.552, 7.025, 3.096], [9.629, 0.127, 5.512], [4.032, 8.551, 0.13], [0.394, 1.928, 7.569], [6.204, 8.631, 7.963], [4.0, 4.798, 0.911], [8.666, 2.165, 10.076], [0.229, 5.244, 7.398], [7.07, 7.119, 0.058], [9.548, 4.693, 4.566], [7.303, 1.367, 7.553], [2.802, 5.542, 5.813], [8.407, 7.681, 5.422], [7.987, 10.134, 2.461], [5.928, 1.012, 0.444], [7.361, 4.288, 1.574], [0.951, 7.923, 5.04], [6.103, 4.116, 9.277], [1.513, 5.131, 2.952], [3.959, 0.447, 8.463], [4.468, 2.124, 5.929], [2.213, 3.511, 9.374], [10.538, 5.093, 0.016], [9.969, 2.069, 2.327], [9.028, 10.025, 8.886], [1.168, 0.1, 10.433]], "N": [[7.44, 0.508, 9.503], [0.773, 5.589, 5.058], [8.919, 6.536, 3.847], [1.133, 1.178, 1.52], [10.001, 8.882, 5.644], [2.996, 3.497, 5.281], [2.963, 0.59, 3.435], [0.133, 3.63, 8.959], [4.672, 10.378, 10.26], [3.269, 6.666, 1.443], [7.514, 9.89, 7.034], [9.574, 0.803, 7.544], [4.021, 4.621, 9.547], [9.045, 6.029, 6.799], [2.16, 9.331, 0.834], [0.698, 1.174, 5.478], [8.372, 3.341, 3.133], [0.354, 6.423, 1.687], [4.709, 5.688, 4.738], [5.254, 1.951, 7.847], [7.951, 3.119, 8.374], [0.288, 3.496, 3.428], [8.55, 5.836, 0.868], [7.727, 1.185, 5.385], [10.567, 6.448, 9.203], [6.81, 2.923, 0.115], [7.981, 8.222, 9.236], [2.043, 1.395, 9.05], [3.109, 3.814, 2.574]], "O": [[2.194, 4.637, 7.638], [3.072, 0.907, 6.578], [2.574, 6.734, 3.921], [4.391, 8.849, 3.535], [10.666, 3.484, 6.244], [5.688, 7.929, 1.326], [8.553, 8.482, 1.528], [4.161, 2.093, 0.849], [1.291, 7.11, 7.065], [4.553, 9.58, 7.573], [0.371, 9.335, 9.107], [6.049, 4.666, 7.205], [5.965, 0.084, 2.3], [9.562, 0.289, 3.378], [6.552, 7.39, 6.41], [9.633, 3.322, 0.725], [7.947, 3.964, 5.599], [1.014, 8.84, 3.09], [5.172, 0.262, 5.082], [7.405, 9.238, 4.247], [2.68, 7.545, 9.48], [2.208, 9.256, 5.564], [5.248, 7.42, 9.494], [5.534, 4.855, 2.461], [5.601, 2.845, 4.349], [8.207, 0.982, 1.287], [5.98, 5.369, 0.198], [1.752, 4.416, 0.36], [7.556, 5.62, 9.013], [4.067, 6.531, 7.17], [10.03, 0.572, 10.218]]}}, "run_times": ["melt and quench on the learned potential PET-MAD-S 1.6 (with VASP's single points, to correct its pressure), 5 runs (99 to 101 atoms): 5,675 to 7,960 s each on 4 vCPUs (AMD EPYC).", "r²SCAN+rVV10 relaxation in VASP, 6 runs (99 to 101 atoms): 381 to 1,025 s each on 16 vCPUs (AMD EPYC, Intel Xeon).", "r²SCAN response to a field in VASP, 4 runs (99 to 101 atoms): 874 to 1,626 s each on 16 vCPUs (AMD EPYC, Intel Xeon).", "r²SCAN+rVV10 force constants in VASP, 4 runs (99 to 101 atoms): 406 to 815 s each on 16 vCPUs (AMD EPYC, Intel Xeon).", "r²SCAN+rVV10 elastic constants in VASP, 6 runs (99 to 101 atoms): 728 to 1,077 s each on 16 vCPUs (AMD EPYC, Intel Xeon).", "HSE06 levels in VASP, 4 runs (99 to 101 atoms): 244 to 270 s each on 16 vCPUs (AMD EPYC, Intel Xeon).", "r²SCAN optical spectrum in VASP, 4 runs (99 to 101 atoms): 727 to 981 s each on 16 vCPUs (AMD EPYC).", "melt and quench on the learned potential PET-MAD-S 1.6 (99 atoms): 4,198 s on 4 vCPUs (Intel Xeon)."]}